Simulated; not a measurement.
{"step": "Mo((CH3)3CN)2(N(CH3)2)(NH)* → Mo((CH3)3CN)2(HN(CH3)2)N*", "face": "β-Mo₂N(001)", "about": "Part of a network of reactions for the thermal atomic layer deposition of Mo2N on itself. The slab was cut from the crystal at rev-vdW-DF2's lattice (a = 4.244, c = 7.987 Å), and is 10.3 Å thick, with its lowest 67% of atoms held and Mo and N outermost. In rev-vdW-DF2 it had the lowest surface energy of 12 endings with the film's own formula, of 8 low-index faces that aren't polar, each in its smallest cell. In rev-vdW-DF2's tests of this slab with Cl, CO and an adatom, a finer k-mesh than the energies' moved an energy of adsorption by up to 0.03 eV (1.3%), a wider cell (where the site was the same) by 0.01 eV (0.4%), and more held layers by 0.01 eV (0.6%), where the percentages are of those energies' mean size. In rev-vdW-DF2 3.5% of the bulk crystal's phonon modes are imaginary, down to 125i cm⁻¹, so it may distort, though this slab didn't. By that functional's static energies this ending would take up more N wherever the film is stable, so a lone fragment here binds to a face that would probably be partly covered. Vibrations are taken on a rigid slab, so by the reduced mass the stretch of a bond to one of its N, other than H's, can be a quarter or more too low. The film is taken to be this form of the crystal, though it may grow in another, or be amorphous.", "method": "Plane-wave PAW DFT in our DFT code. rev-vdW-DF2 made the structures and vibrations, from starts that learned potentials proposed, and r²SCAN+rVV10, optB88-vdW and RPBE are single points on those structures. optB88-vdW is close kin to rev-vdW-DF2, so their agreement shows little, and RPBE has no dispersion, so it binds large fragments too weakly. A star marks what is adsorbed. Each fragment is alone in its cell on a clean face, where a film that grows is crowded and rough. Energies are electronic, with no zero-point energy unless they say so. The slab is Mo108N54, with its lowest 108 atoms held, in a cell of 1.62 nm² by 30 Å, with a dipole correction. Its k-mesh is 2×2 shifted for structures and 2×2 shifted for energies, which are extrapolated from a Gaussian smearing of 0.2 eV. Each energy had a search for lower electronic states. rev-vdW-DF2's also tested for a magnet, and the other methods have spin only where it found one. Wavenumbers are with the slab held still, so by the reduced mass the stretch of a bond to one of its atoms is too low, by up to about half where that atom is much the lighter. Reactants and products are each at their lowest found, and apart, from runs that aren't among those timed here. Atoms count as bonded within 1.22 times the sum of their covalent radii plus 0.1 Å, and hollows of different stacking aren't told apart.", "search": "The learned potential PET-MAD began 18 scans and 40 guesses with the bonds half made, and refined the lowest, which it also tried at 24 other places. Another learned potential climbed from 32 copies of the lowest tops. DFT tried 4 of the lowest paths, and a lower one may exist. Moves between sites and conformers are taken to be faster than the step. One calculator jumped between all these structures, which is the likely cause of any warning on its trajectory's energy.", "known_errors": ["Against 15 barriers of small molecules on Ru, Rh, Ir and NiAl, derived from measurements (three are those of functionals that match molecular beams, one of them RPBE), the mean absolute error was 0.41 eV (46% of the mean size) in rev-vdW-DF2, 0.50 (55%) in r²SCAN+rVV10, 0.35 (39%) in optB88-vdW and 0.16 (18%) in RPBE. On average rev-vdW-DF2 put the 7 from the gas 0.56 eV (77%) too low, the 5 splittings on the surface 0.29 eV (31%) too low and the 3 recombinations 0.28 eV (22%) too high. In rev-vdW-DF2, 29 differences between them of over 0.2 eV (0.87 on average) were 58% off, and 86% had the right sign. So rev-vdW-DF2 missed our pass mark (0.2 eV and 25%, with differences under 50% off and 85% right in sign). RPBE met it. Trends between faces are barely tested. No measured case had a halogen, a precursor or a large ligand, or was on Mo or a silicide.", "In all 26 whole reactions that were checked against tabulated enthalpies (of metal halides, carbonyls and RuO₄), all four methods put the way from the gaseous precursor to the film too far uphill, by a mean 1.6 to 1.9 eV a molecule (47% to 57% of the mean size). Their spread doesn't show this error, and how it's shared among the steps is unknown.", "A random 162 steps were searched again on PET-MAD alone, about three times as hard and from another seed. In rev-vdW-DF2 its top was over 0.1 eV lower (about 14% of a typical barrier) in 24, and that much higher in 11. Only 10 of the lower ones were converged saddles that lead to the products, and those were at most 0.5 eV lower.", "As a test of the program alone, VASP made r²SCAN+rVV10 single points on the same structures for 1099 steps of smaller fragments without spin. Its barriers differed from our DFT code's by a mean 0.004 eV (0.6% of their mean size), and by at most 0.03."], "outcome": "The top is a saddle that was converged on DFT's forces, with a negative curvature along its mode. DFT relaxations from its two sides gave the structures before and after it. Those could stop at 0.05 eV/Å, so either may be a shelf and no true minimum.", "top_above_the_reactants_eV": {"rev-vdW-DF2": 2.09, "r²SCAN+rVV10": 2.18, "optB88-vdW": 2.13, "RPBE": 1.68, "range": "0.50 eV, 25% of their mean size (0.09 eV without RPBE)"}, "reaction_energy_eV": {"rev-vdW-DF2": 1.33, "r²SCAN+rVV10": 1.43, "optB88-vdW": 1.34, "RPBE": 0.9, "range": "0.53 eV, 42% of their mean size (0.10 eV without RPBE)", "signs": "agree"}, "rates": {"about": "By transition-state theory, at kT/h over the highest in free energy of the top and the two sides, with no tunnelling, diffusion or count of equivalent paths. Where two fragments meet, a constant is per site, and is to be multiplied by both coverages. The adsorbate's atoms vibrate harmonically on a rigid slab, with imaginary modes and those under 50 cm⁻¹ raised to that, which understates the entropy of what is loosely bound.", "°C": [200, 300, 400], "forward": {"rev-vdW-DF2_zero_point_change_to_the_top_eV": -0.1, "rev-vdW-DF2_prefactor_over_the_top_at_300_°C_per_s": "2.8e+13", "log10_rate_constant_per_s": {"rev-vdW-DF2": [-7.9, -4.1, -1.4], "r²SCAN+rVV10": [-8.8, -4.9, -2.1], "optB88-vdW": [-8.2, -4.4, -1.7], "RPBE": [-3.5, -0.5, 1.6], "range": [5.3, 4.4, 3.7], "range_without_RPBE": [0.9, 0.8, 0.7]}}, "backward": {"rev-vdW-DF2_zero_point_change_to_the_top_eV": -0.16, "rev-vdW-DF2_prefactor_over_the_top_at_300_°C_per_s": "2.7e+12", "log10_rate_constant_per_s": {"rev-vdW-DF2": [6.0, 7.2, 8.0], "r²SCAN+rVV10": [6.0, 7.2, 8.0], "optB88-vdW": [5.8, 7.0, 7.8], "RPBE": [5.7, 6.9, 7.8], "range": [0.3, 0.3, 0.2], "range_without_RPBE": [0.2, 0.2, 0.2]}}}, "in_rev-vdW-DF2": {"apart": {"Mo((CH3)3CN)2(N(CH3)2)(NH)*": "Mo to 4 Mo; N to 1 Mo (×4)", "Mo((CH3)3CN)2(HN(CH3)2)N*": "Mo to 4 Mo; H to 1 Mo; N to 1 Mo (×2); N to 2 Mo"}, "along_the_path": {"before": {"eV_against_the_top_on_the_structures_mesh": -1.07, "parting_N39–H40_Å": 1.02, "forming_N34–H40_Å": 2.76, "bonded": "Mo to 4 Mo and 1 N; H to 1 Mo (×2); N to 1 Mo (×2); N to 2 Mo"}, "top": {"eV_against_the_top_on_the_structures_mesh": 0.0, "parting_N39–H40_Å": 1.18, "forming_N34–H40_Å": 1.44, "bonded": "Mo to 4 Mo and 1 N; H to 1 Mo; N to 1 Mo (×2); N to 2 Mo"}, "after": {"eV_against_the_top_on_the_structures_mesh": -0.51, "parting_N39–H40_Å": 1.91, "forming_N34–H40_Å": 1.03, "bonded": "Mo to 4 Mo and 1 N; H to 1 Mo; N to 1 Mo (×2); N to 2 Mo"}}, "at_the_top": {"bonds_to_the_slab_Å": {"Mo1–N(s)": [2.06], "Mo1–Mo(s)": [2.56, 2.76, 3.04, 3.1], "H3–Mo(s)": [2.14], "N15–Mo(s)": [2.0], "N29–Mo(s)": [1.98], "N39–Mo(s)": [2.07, 2.14]}, "own_bonds_Å": {"C2–C6": 1.54, "C6–C7": 1.53, "C6–C11": 1.54, "Mo1–N15": 1.96, "C6–N15": 1.48, "C16–C20": 1.54, "C20–C21": 1.54, "C20–C25": 1.54, "Mo1–N29": 1.98, "C20–N29": 1.47, "Mo1–N34": 2.34, "C30–N34": 1.45, "N34–C35": 1.46, "Mo1–N39": 2.12, "N39–H40": 1.18}, "bader_charge_e": -1.34, "bader_charges_e": {"Mo1": 1.63, "C2": -0.04, "C6": 0.36, "C7": 0.02, "C11": 0.02, "N15": -1.13, "C16": -0.0, "C20": 0.38, "C21": 0.01, "C25": 0.02, "N29": -1.12, "C30": 0.34, "N34": -1.06, "C35": 0.32, "N39": -1.31}, "work_function_eV": {"clean": 4.16, "with_it": 3.54}, "d_band_centre_of_the_bonded_atoms_when_clean_eV": -0.32, "largest_move_of_a_slab_atom_Å": 0.38, "wavenumbers_cm-1": "1010i 52 59 73 88 99 109 125 129 143 151 167 176 179 193 200 206 215 221 236 242 249 261 264 266 284 295 304 320 334 366 379 384 387 400 440 476 487 497 521 526 597 625 653 775 778 872 875 890 904 912 915 926 954 978 981 1000 1008 1014 1033 1054 1103 1125 1145 1152 1178 1188 1191 1193 1197 1265 1289 1298 1324 1333 1351 1360 1385 1389 1401 1408 1410 1420 1421 1423 1424 1430 1431 1436 1439 1444 1452 1455 1458 1512 1727 2696 2784 2840 2850 2878 2880 2887 2919 2924 2937 2940 2951 2955 2968 2986 2989 3004 3005 3012 3017 3018 3020 3036 3073", "structure_Å": "Mo1 0.00 0.00 1.67; C2 -2.19 3.63 2.44; H3 -1.87 4.49 1.79; H4 -2.68 4.13 3.29; H5 -2.95 2.98 1.96; C6 -0.99 2.79 2.88; C7 -1.42 1.97 4.10; H8 -2.28 1.34 3.85; H9 -0.60 1.33 4.45; H10 -1.71 2.64 4.93; C11 0.18 3.71 3.26; H12 1.04 3.12 3.62; H13 -0.12 4.41 4.06; H14 0.51 4.31 2.40; N15 -0.53 1.88 1.81; C16 3.77 1.36 2.71; H17 4.42 1.23 1.82; H18 3.08 2.21 2.58; H19 4.46 1.60 3.54; C20 2.96 0.07 3.00; C21 3.90 -1.15 3.04; H22 3.34 -2.07 3.23; H23 4.66 -1.03 3.83; H24 4.44 -1.26 2.08; C25 2.31 0.25 4.38; H26 3.08 0.39 5.15; H27 1.66 1.15 4.38; H28 1.70 -0.61 4.65; N29 1.96 -0.08 1.95; C30 -1.06 -1.28 4.75; H31 -0.38 -0.87 5.53; H32 -1.42 -2.26 5.13; H33 -1.93 -0.62 4.67; N34 -0.41 -1.44 3.46; C35 0.46 -2.61 3.47; H36 -0.10 -3.53 3.75; H37 1.30 -2.52 4.19; H38 0.91 -2.77 2.47; N39 -1.51 -1.43 1.28; H40 -1.36 -1.73 2.41; Mo(s) -0.38 -2.23 -0.35; Mo(s) -0.25 2.04 -0.17; N(s) -0.25 -0.07 -0.38; Mo(s) -2.48 -0.31 -0.16; Mo(s) 1.92 -0.11 -0.03; Mo(s) -2.38 4.12 -0.25"}}, "doubts": ["Some of these results are doubtful; see the notes after them."], "notes_on_the_results": {"doubts": ["Mo((CH3)3CN)2(N(CH3)2)(NH)* had the program's warning on its electronic state: density in vacuum.", "Mo((CH3)3CN)2(HN(CH3)2)N* had the program's warning on its electronic state: density in vacuum."]}, "run_times": ["a search for a fragment's poses with the learned potential PET-MAD (202 atoms): 3,079 s on 16 vCPUs (Intel Xeon).", "a search for a step's saddles with the learned potential PET-MAD (202 atoms): 4,519 s on 16 vCPUs (AMD EPYC).", "rev-vdW-DF2 search for a saddle and its ends in our DFT code, with the learned potential PET-MAD choosing the steps, 2 runs (202 atoms): 1,793 to 5,190 s each on 16 vCPUs (AMD EPYC, Intel Xeon).", "rev-vdW-DF2 relaxation of a slab in our DFT code (162 atoms): 446 s on 16 vCPUs (Intel Xeon).", "rev-vdW-DF2 single point on a slab in our DFT code, with a search for lower electronic states, 3 runs (162 to 202 atoms): 199 to 1,727 s each on 16 vCPUs (AMD EPYC, Intel Xeon).", "r²SCAN+rVV10 single point on a slab in our DFT code, with a search for lower electronic states, 2 runs (162 to 202 atoms): 519 to 554 s each on 16 vCPUs (Intel Xeon).", "optB88-vdW single point on a slab in our DFT code, with a search for lower electronic states, 2 runs (162 to 202 atoms): 121 to 437 s each on 16 vCPUs (AMD EPYC, Intel Xeon).", "RPBE single point on a slab in our DFT code, with a search for lower electronic states, 2 runs (162 to 202 atoms): 100 to 101 s each on 16 vCPUs (AMD EPYC, Intel Xeon).", "searches for saddles and their ends with a learned potential, and not DFT (202 atoms): 46 s on one shared H100.", "rev-vdW-DF2 force constants of an adsorbate by finite differences in our DFT code, 7 runs (202 atoms): 1,975 to 7,138 s each on 16 vCPUs (AMD EPYC, Intel Xeon)."]}